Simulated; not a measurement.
{"formula": "CsRhUSe3", "space_group": "Cmcm", "property": "electric field gradients and quadrupole couplings", "method": {"name": "r²SCAN+rVV10", "program": "dft", "known_error": "In our tests on 74 crystals, none a known magnet or with a U, 83 quadrupole couplings lay typically 10% from the measured ones, but small ones can be far off, and in four salts with nearly degenerate d orbitals Fe's Mössbauer splittings were mostly 1.6 to 3 times too large."}, "notes": ["The gradients are for atoms at rest. Vzz is the tensor's principal value of largest size. A coupling is the size of eQVzz/h, for the isotope's tabulated quadrupole moment Q (Stone, IAEA, INDC(NDS)-0833, 2021). A site's number counts its element's sites in the structure's order.", "Spin–orbit coupling is left out, which can move the gradients at and beside U. In our tests it moved some heavy elements' by next to nothing, and Bi's in Bi₂Se₃ by over half.", "The gradients are those of the magnetic state, whose order, uneven filling of the orbitals or slight distortion can give a site a gradient or an asymmetry that the structure's symmetry forbids. Where it makes a site's atoms differ, the largest is given. An NQR line leaves out the hyperfine field of that order, which would split it.", "The remaining notes are on the crystal's structure and ground state.", "A partly filled 5f shell has several states in r²SCAN, and a calculation can end in one that is up to 0.1 eV per atom above the lowest, with another gap and another ranking of the magnetic orders.", "The ground state's moments on uranium are the spins alone, without the orbital moments that spin–orbit coupling brings. The real moments on uranium, and their order, may be quite different, or they may vanish.", "r²SCAN puts the filled 5f levels of uranium too high and the empty ones too low, which can close a gap.", "r²SCAN+rVV10 can give a metal moments that are too large, or that the real one lacks, and can choose the wrong order."], "caution": "Some of these results are doubtful; see the notes after them.", "values": {"sites": {"Cs": {"Vzz_1e21_V_per_m2": 8.34, "asymmetry": 0.41, "Vzz_axis": "along a (towards a neighbouring Cs)", "isotope": "133Cs", "quadrupole_coupling_size_MHz": 0.692, "highest_NQR_line_MHz": 0.146}, "Rh": {"Vzz_1e21_V_per_m2": -10.2, "asymmetry": 0.67}, "U": {"Vzz_1e21_V_per_m2": null}, "Se1": {"Vzz_1e21_V_per_m2": 18.2, "asymmetry": 0.79}, "Se2": {"Vzz_1e21_V_per_m2": 12.1, "asymmetry": 0.23}}}, "structure": {"cell": {"a": 3.834, "b": 16.452, "c": 10.446}, "sites": [["Cs", "4c", 0, 0.2563, 0.25], ["Rh", "4c", 0, 0.53, 0.25], ["U", "4a", 0, 0, 0], ["Se", "4c", 0, 0.9384, 0.25], ["Se", "8f", 0, 0.3784, 0.5551]], "relaxed_in": "r²SCAN+rVV10", "starting_structure": "a calculated one from the Alexandria database"}, "ground_state": {"method": "r²SCAN+rVV10", "program": "dft", "energy_above_hull_meV_per_atom": 29, "magnetic_order": "antiferromagnetic", "kind_of_order_is_decided_in_this_method": false}, "notes_on_the_results": {"notes": ["In 10²¹ V/m², Vzz comes out as −15.3 (asymmetry 0.81) at U. That isn't given as a value, since the f shell may be partly filled, and this calculation can't be relied on for which of its orbitals are filled.", "At Rh, Se1 and Se2, a coarser mesh of k-points may change the gradient by up to a quarter, or by 0.04 × 10²¹ V/m² where it is small.", "Where the asymmetry is near 1, Vzz's sign and axis say little.", "The remaining notes are on the crystal's structure and ground state.", "The magnetic order is undecided, since the lowest states are too close to rank with confidence."]}, "run_times": {"this_property": ["r²SCAN+rVV10 single point with electric field gradients, 2 runs (24 atoms, spin-polarised): 6.1 min (168 k-points) and 11 min (288 k-points) on 16 vCPUs (Intel Xeon)."]}}